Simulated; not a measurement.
{"formula": "MgTeO3·6H2O", "space_group": "R3", "property": "electric field gradients and quadrupole couplings", "method": {"name": "r²SCAN+rVV10", "program": "dft", "known_error": "In our tests on 74 crystals, 83 quadrupole couplings of various elements lay typically 10% from the measured ones, and within 25% four times in five, though small ones can be far off."}, "notes": ["The gradients are for atoms at rest. Vzz is the tensor's principal value of largest size. A coupling is the size of eQVzz/h, for the isotope's tabulated quadrupole moment Q (Stone, IAEA, INDC(NDS)-0833, 2021). A site's number counts its element's sites in the structure's order.", "Spin–orbit coupling is left out, which can move the gradients at and beside Te. In our tests it moved some heavy elements' by next to nothing, and Bi's in Bi₂Se₃ by over half.", "Our tests had no ²H. Where water or a CH₃, NH₃ or NH₄ group turns, a measured coupling is an average, and can be far smaller.", "The remaining notes are on the crystal's structure and ground state.", "In a crystal of molecules, the gap in r²SCAN+rVV10 was typically 35 to 45% narrower than by G₀W₀ in our tests."], "values": {"sites": {"Mg": {"Vzz_1e21_V_per_m2": -0.025, "asymmetry": 0.0, "Vzz_axis": "along c", "isotope": "25Mg", "quadrupole_coupling_size_MHz": 0.121, "highest_NQR_line_MHz": 0.036}, "H1": {"Vzz_1e21_V_per_m2": 2.57, "asymmetry": 0.15, "isotope": "2H", "quadrupole_coupling_size_MHz": 0.178, "highest_NQR_line_MHz": 0.14}, "H2": {"Vzz_1e21_V_per_m2": 2.84, "asymmetry": 0.13, "isotope": "2H", "quadrupole_coupling_size_MHz": 0.196, "highest_NQR_line_MHz": 0.153}, "H3": {"Vzz_1e21_V_per_m2": 3.38, "asymmetry": 0.13, "isotope": "2H", "quadrupole_coupling_size_MHz": 0.234, "highest_NQR_line_MHz": 0.183}, "H4": {"Vzz_1e21_V_per_m2": 2.84, "asymmetry": 0.14, "isotope": "2H", "quadrupole_coupling_size_MHz": 0.197, "highest_NQR_line_MHz": 0.154}, "Te": {"Vzz_1e21_V_per_m2": -44.5, "asymmetry": 0.0}, "O1": {"Vzz_1e21_V_per_m2": -13.2, "asymmetry": 0.75, "isotope": "17O", "quadrupole_coupling_size_MHz": 8.15, "highest_NQR_line_MHz": 2.25}, "O2": {"Vzz_1e21_V_per_m2": 9.93, "asymmetry": 0.11, "isotope": "17O", "quadrupole_coupling_size_MHz": 6.15, "highest_NQR_line_MHz": 1.84}, "O3": {"Vzz_1e21_V_per_m2": -11.2, "asymmetry": 0.79, "isotope": "17O", "quadrupole_coupling_size_MHz": 6.93, "highest_NQR_line_MHz": 1.9}}}, "structure": {"cell": {"a": 8.933, "c": 8.767}, "sites": [["Mg", "3a", 0, 0, -0.0015], ["H", "9b", 0.0224, 0.1834, 0.2527], ["H", "9b", 0.0237, 0.4081, 0.7843], ["H", "9b", 0.0307, 0.5541, 0.5062], ["H", "9b", 0.1341, 0.761, 0.4944], ["Te", "3a", 0, 0, 0.5398], ["O", "9b", 0.0078, 0.8131, 0.8669], ["O", "9b", 0.0593, 0.2043, 0.4335], ["O", "9b", 0.1492, 0.476, 0.8088]], "relaxed_in": "r²SCAN+rVV10", "starting_structure": "a calculated one from the Materials Project"}, "ground_state": {"method": "r²SCAN+rVV10", "program": "dft", "energy_above_hull_meV_per_atom": 0, "magnetic_order": "none"}, "run_times": {"this_property": ["r²SCAN+rVV10 single point with electric field gradients (23 atoms, 250 k-points): 9 s on 16 vCPUs (AMD EPYC)."]}}